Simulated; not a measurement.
{"formula": "NiIn2S4", "space_group": "Imma", "property": "electronic permittivity and Born charges", "method": {"name": "HSE06 perturbation theory, with the ions held, on the structure from r²SCAN, in its magnetic order", "program": "dft", "known_error": "In our tests of HSE06 on 15 magnetic insulators, beside four in which it gave no value or didn't finish, the electronic permittivity was typically 6% from the measured one, and no crystal's mean error was much over 10%, except in two compounds of Eu, whose values were 20 and 51% too high."}, "notes": ["The indices and the reflectance, at normal incidence, hold well below the gap and above the vibrations, and the polarisability is by Clausius and Mossotti's relation. A single permittivity is a mean over directions, and the single index and the reflectance follow from the mean electronic permittivity. The principal indices are listed lowest first, and the birefringence is their spread.", "Tensors have x along a and y in the plane of a and b, and a Born tensor is that of the atom at its site's listed position, with a row for each direction of the field. An element's sites are numbered in the structure's order.", "The structure's stability wasn't tested in HSE06.", "The remaining notes are on the crystal's structure and ground state.", "r²SCAN can choose the wrong magnetic order, or give one to a crystal that really has none."], "caution": "Some of these results are doubtful; see the notes after them.", "values": {"electronic_permittivity": 7.02, "refractive_index": 2.65, "principal_refractive_indices": [2.609, 2.651, 2.688], "birefringence": 0.079, "reflectance_below_the_gap": 0.204, "electronic_polarisability_Å3_per_formula_unit": 23.3, "electronic_permittivity_tensor": [[6.81, 0, 0], [0, 7.22, 0], [0, 0, 7.03]], "born_charges_e": [{"site": "Ni", "mean": 1.71, "tensor": [[1.88, 0, 0.03], [0, 1.57, 0], [0.04, 0, 1.67]]}, {"site": "In1", "mean": 3.58, "tensor": [[3.41, 0, 0], [0, 3.78, 0.39], [0, 0.41, 3.54]]}, {"site": "In2", "mean": 3.28, "tensor": [[3.12, 0, 0], [0, 3.41, 0], [0, 0, 3.31]]}, {"site": "S1", "mean": -2.03, "tensor": [[-1.57, 0, 0], [0, -2.45, 0.56], [0, 0.51, -2.07]]}, {"site": "S2", "mean": -2.25, "tensor": [[-2.64, 0, 0.64], [0, -1.93, 0], [0.62, 0, -2.19]]}]}, "structure": {"cell": {"a": 7.426, "b": 7.523, "c": 10.489}, "sites": [["Ni", "4c", 0.25, 0.25, 0.25], ["In", "4a", 0, 0, 0], ["In", "4e", 0, 0.25, 0.6332], ["S", "8h", 0, 0.0349, 0.2458], ["S", "8i", 0.2407, 0.25, 0.018]], "relaxed_in": "r²SCAN", "starting_structure": "a calculated one from the Materials Project"}, "ground_state": {"method": "r²SCAN", "program": "dft", "energy_above_hull_meV_per_atom": 0, "magnetic_order": "antiferromagnetic"}, "notes_on_the_results": {"notes": ["Those differ slightly, which adds to the error of any difference between the runs, and can by itself fail a check.", "The field's first k-mesh was too coarse, so HSE06's response is from a finer one.", "Where the gap without exact exchange is narrow or closed, as it is here, HSE06's electronic permittivity can be far off.", "The remaining notes are on the crystal's structure and ground state.", "Without a U, the gap in r²SCAN of a compound with moments on an open d shell can be several times too narrow."]}, "run_times": {"this_property": ["HSE06 single point (28 atoms, 3×3×3 k-mesh, spin-polarised): 1.7 min on 16 vCPUs (Intel Xeon).", "HSE06 DFPT permittivity and Born charges with their ground state (28 atoms, 3×3×3 k-mesh, spin-polarised): 7.1 h on 32 vCPUs (AMD EPYC).", "PBEsol+U single point (28 atoms, 3×3×3 k-mesh, spin-polarised): 20 s on 4 vCPUs (AMD EPYC).", "PBEsol+U single point (28 atoms, 72 k-points, spin-polarised): 25 s on 16 vCPUs (Intel Xeon).", "PBEsol+U single point with band energies, 2 runs (28 atoms, 72 k-points, spin-polarised): 14 s (bands at 4 k-points) and 2.4 min (bands at 72 k-points) on 16 vCPUs (AMD EPYC).", "HSE06 DFPT permittivity and Born charges with their ground state (28 atoms, 64 k-points, further k-points of its own for the field's response, spin-polarised): 99 min on 32 vCPUs (Intel Xeon).", "Together these used 281 vCPU-hours."]}}